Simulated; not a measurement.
{"formula": "Ba2YTe3", "space_group": "C2/m", "property": "electric field gradients and quadrupole couplings", "method": {"name": "r²SCAN+rVV10", "program": "dft", "known_error": "In our tests on 74 crystals, 83 quadrupole couplings of various elements lay typically 10% from the measured ones, and within 25% four times in five, though small ones can be far off."}, "notes": ["The gradients are for atoms at rest. Vzz is the tensor's principal value of largest size. A coupling is the size of eQVzz/h, for the isotope's tabulated quadrupole moment Q (Stone, IAEA, INDC(NDS)-0833, 2021). A site's number counts its element's sites in the structure's order.", "Spin–orbit coupling is left out, which can move the gradients at and beside Te. In our tests it moved some heavy elements' by next to nothing, and Bi's in Bi₂Se₃ by over half."], "caution": "Some of these results are doubtful; see the notes after them.", "values": {"sites": {"Ba1": {"Vzz_1e21_V_per_m2": -6.88, "asymmetry": 0.08, "Vzz_axis": "towards a neighbouring Te", "isotope": "137Ba", "quadrupole_coupling_size_MHz": 39.2, "highest_NQR_line_MHz": 19.6}, "Ba2": {"Vzz_1e21_V_per_m2": 2.57, "asymmetry": 0.36, "Vzz_axis": "at 65° to its shortest bond (to Te)", "isotope": "137Ba", "quadrupole_coupling_size_MHz": 14.6, "highest_NQR_line_MHz": 7.48}, "Ba3": {"Vzz_1e21_V_per_m2": 3.45, "asymmetry": 0.94, "Vzz_axis": "at 86° to its shortest bond (to Te)", "isotope": "137Ba", "quadrupole_coupling_size_MHz": 19.7, "highest_NQR_line_MHz": 11.2}, "Y": {"Vzz_1e21_V_per_m2": 0.45, "asymmetry": 0.63}, "Te1": {"Vzz_1e21_V_per_m2": -7.87, "asymmetry": 0.24}, "Te2": {"Vzz_1e21_V_per_m2": -7.75, "asymmetry": 0.16}}}, "structure": {"cell": {"a": 8.134, "b": 14.076, "c": 8.263, "beta": 109.23}, "sites": [["Ba", "2a", 0, 0, 0], ["Ba", "2d", 0, 0.5, 0.5], ["Ba", "4g", 0, 0.3414, 0], ["Y", "4h", 0, 0.1685, 0.5], ["Te", "4i", 0.2177, 0, 0.7192], ["Te", "8j", 0.2461, 0.1776, 0.2727]], "relaxed_in": "r²SCAN+rVV10", "starting_structure": "a calculated one from the Alexandria database"}, "ground_state": {"method": "r²SCAN+rVV10", "program": "dft", "energy_above_hull_meV_per_atom": 42, "magnetic_order": "none"}, "notes_on_the_results": {"notes": ["At Y, Te1 and Te2, a coarser mesh of k-points may change the gradient by up to a quarter, or by 0.04 × 10²¹ V/m² where it is small.", "Where the asymmetry is near 1, Vzz's sign and axis say little."]}, "run_times": {"this_property": ["r²SCAN+rVV10 single point with electric field gradients, 2 runs (12 atoms): 20 s (6×6×6 k-mesh) and 23 s (8×8×8 k-mesh) on 16 vCPUs (AMD EPYC)."]}}